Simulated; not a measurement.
{"formula": "CsAs4F13", "space_group": "I-4", "property": "Seebeck coefficient against doping and temperature", "of": {"carriers": "electrons"}, "method": {"name": "Boltzmann equation at a constant relaxation time, on HSE06's bands with spin–orbit coupling, as our own script fitted them to its levels and r²SCAN's", "program": "The DFT code and BoltzTraP2 26.3.1", "known_error": "In our only tests with gaps over 1 eV in r²SCAN, on three oxides and TiCoSb, whose gaps reach 2.2 eV, it fell short of all 14 measured coefficients, typically by a third."}, "notes": ["BoltzTraP2 interpolated the bands from 53 k-points that symmetry leaves distinct, and misses further points near the edges by about 1 meV.", "Each mass is that of one parabolic band with as many electrons and the same conductivity or Seebeck coefficient.", "The values without an axis are for grains of all orientations side by side.", "While one sign of carrier conducts, the coefficient depends on how the relaxation time changes with energy, and not on its length. The second set of values has scattering in proportion to the density of states, which in doped crystals missed measurements by more, nearly always falling short, and sometimes had the wrong sign.", "The highest power factor is sought among the dopings of 10¹⁷ to 10²¹ per cm³ that give the coefficient the carriers' own sign, and leave the Fermi level within 0.5 eV of the gap.", "Doping only moves the Fermi level in the static crystal's bands, which is crude at 10²¹ per cm³. Phonon drag and polarons are left out, and whether the crystal can be so doped or so heated isn't calculated.", "The remaining notes are on the crystal's structure and ground state.", "The gap of a halide in r²SCAN is typically 25 to 35% too narrow, by our tests."], "values": {"net_doping_per_cm3": [1e+18, 1e+19, 1e+20, 1e+21], "seebeck_coefficient_microvolt_per_K": {"300 K": [-649, -450, -254, -76], "600 K": [-706, -508, -309, -109], "900 K": [-730, -532, -333, -130]}, "seebeck_coefficient_with_scattering_by_density_of_states_microvolt_per_K": {"300 K": [-618, -420, -225, -49], "600 K": [-676, -478, -279, -78], "900 K": [-704, -505, -306, -102]}, "seebeck_coefficient_by_axis_microvolt_per_K": {"a": {"300 K": [-645, -446, -250, -73], "600 K": [-702, -504, -305, -105], "900 K": [-726, -528, -329, -124]}, "c": {"300 K": [-689, -491, -292, -99], "600 K": [-736, -538, -338, -132], "900 K": [-758, -560, -361, -158]}}, "conductivity_over_relaxation_time_1e18_per_ohm_m_s": {"300 K": [0.011, 0.11, 1.1, 10], "600 K": [0.0094, 0.094, 0.93, 7.9], "900 K": [0.0073, 0.073, 0.72, 6.0]}, "conductivity_over_relaxation_time_by_axis_1e18_per_ohm_m_s": {"a": {"300 K": [0.015, 0.15, 1.5, 13], "600 K": [0.012, 0.12, 1.2, 10], "900 K": [0.0094, 0.094, 0.93, 7.6]}, "c": {"300 K": [0.0031, 0.031, 0.32, 4.1], "600 K": [0.0035, 0.035, 0.35, 3.5], "900 K": [0.0031, 0.031, 0.31, 2.8]}}, "fermi_level_above_the_conduction_band_bottom_eV": {"300 K": [-0.14, -0.08, -0.01, 0.1], "600 K": [-0.32, -0.2, -0.08, 0.07], "900 K": [-0.53, -0.35, -0.17, 0.04]}, "conductivity_mass_in_electron_masses": {"300 K": [2.5, 2.5, 2.6, 2.8], "600 K": [3.0, 3.0, 3.0, 3.6], "900 K": [3.9, 3.9, 3.9, 4.7]}, "seebeck_mass_in_electron_masses": {"300 K": [3.3, 3.3, 3.3, 2.6], "600 K": [2.6, 2.6, 2.5, 2.0], "900 K": [2.1, 2.1, 2.1, 1.7]}, "highest_power_factor_over_relaxation_time_1e10_W_per_m_K2_s": {"300 K": 8.8, "600 K": 13, "900 K": 12}, "doping_at_that_power_factor_per_cm3": {"300 K": 3e+20, "600 K": 4e+20, "900 K": 5e+20}, "seebeck_coefficient_at_that_power_factor_microvolt_per_K": {"300 K": -160, "600 K": -187, "900 K": -196}, "gap_of_these_bands_eV": 6.86}, "structure": {"cell": {"a": 9.503, "c": 6.759}, "sites": [["Cs", "2a", 0, 0, 0], ["As", "8g", 0.0137, 0.3055, 0.4844], ["F", "2c", 0, 0.5, 0.25], ["F", "8g", 0.0764, 0.1658, 0.6367], ["F", "8g", 0.0835, 0.6463, 0.9237], ["F", "8g", 0.1141, 0.2409, 0.2885]], "relaxed_in": "r²SCAN", "starting_structure": "a measured one from the Crystallography Open Database"}, "ground_state": {"method": "r²SCAN", "program": "dft", "energy_above_hull_meV_per_atom": 0, "magnetic_order": "none"}, "notes_on_the_results": {"notes": ["The bands are r²SCAN's, corrected by a fit to HSE06's own levels at 36 k-points. Near the edges the fit misses a point that is left out of it by about 1 meV, on average.", "The bands have a gap of 6.86 eV, against a gap of 5.83 eV in r²SCAN with spin–orbit coupling.", "Within 0.3 eV of their bottom, the conduction bands have minima at the zone-boundary point k = (1, 0, 0) (one valley). Here k is in the reciprocal axes of the conventional cell. Valleys with a barrier of under 15 meV between them count as one."]}, "run_times": {"this_property": ["r²SCAN+SOC single point with band energies, 4 runs (18 atoms, 32 k-points): from 16 s (bands at 6 k-points) to 39 s (bands at 51 k-points) on 16 vCPUs (AMD EPYC), summing to 1.7 min.", "Gaussian-process model of a hybrid's correction to the bands, 3 runs: 1 to 2 s each on 4 vCPUs (Intel Xeon), summing to 4 s.", "HSE06+SOC single point with band energies, 5 runs (18 atoms, 3×3×3 k-mesh, bands at 6 k-points, light settings): 91 s to 1.7 min each on 32 vCPUs (AMD EPYC), summing to 8.1 min.", "BoltzTraP2, band interpolation and Boltzmann transport (18 atoms, 18 bands, 53 irreducible k-points): 6 s on 4 vCPUs (Intel Xeon).", "BoltzTraP2, band interpolation and search for valleys (18 atoms, 18 bands, 53 irreducible k-points): 2 s on 4 vCPUs (Intel Xeon).", "Together these used 4.8 vCPU-hours."]}}